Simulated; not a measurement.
{"formula": "MgPdInSn", "space_group": "P3m1", "property": "plasma frequency and Fermi velocity", "method": {"name": "r²SCAN", "program": "The DFT code and BoltzTraP2 26.3.1", "known_error": "In our tests on 28 metals, its plasma frequencies missed the measured ones by 13% in the median and were mostly too high, most of all in the magnets Fe and FeSn, at 1.7 and 2.6 times the measured."}, "notes": ["BoltzTraP2 interpolated the bands from 231 irreducible k-points. The sums over the Fermi surface are at 300 K, without spin–orbit coupling. The plasma frequency is Drude's, unscreened. All electrons are taken to have one mean free path λ, which isn't calculated. Correlations that make electrons heavier are left out.", "The remaining notes are on the crystal's structure and ground state.", "r²SCAN puts grey tin, the reference for Sn, about 0.1 eV per atom too far below white tin, the metal (against the real difference in Mehl et al., arXiv:2010.07168). So a metal's formation energy can be about 0.1 eV too high for each Sn atom, as our fit to measured intermetallics also finds, with a wide scatter. That changes its energy above the hull only where elemental Sn is a competing phase."], "values": {"plasma_frequency_eV": 5.62, "rms_fermi_velocity_1e5_m_per_s": 9.17, "resistivity_times_mean_free_path_1e-16_ohm_m2": 14.6, "lowest_plasma_frequency_eV": 4.95, "highest_plasma_frequency_eV": 5.93, "resistivity_times_mean_free_path_along_best_axis_1e-16_ohm_m2": 13.3, "resistivity_times_mean_free_path_along_worst_axis_1e-16_ohm_m2": 18.0}, "structure": {"cell": {"a": 4.434, "c": 5.403}, "sites": [["Mg", "1a", 0, 0, 0], ["Pd", "1b", "1/3", "2/3", 0.15], ["In", "1b", "1/3", "2/3", 0.6555], ["Sn", "1c", "2/3", "1/3", 0.3425]], "relaxed_in": "r²SCAN", "starting_structure": "a calculated one from the Alexandria database"}, "ground_state": {"method": "r²SCAN", "program": "dft", "energy_above_hull_meV_per_atom": 74, "magnetic_order": "none"}, "notes_on_the_results": {"notes": ["The plasma frequency is 5.93 eV in the ab plane and 4.95 along c, with a root mean square of 5.62. On their own k-mesh, these sums have 0.33 states per eV and atom at the Fermi level.", "The resistivity times λ is 13.3 × 10⁻¹⁶ Ω m² in the ab plane and 18.0 along c, with a harmonic mean of 14.6."]}, "run_times": {"this_property": ["r²SCAN single point with band energies, 3 runs (4 atoms, 486 k-points): from 11 s (bands at 101 k-points) to 22 s (bands at 320 k-points) on 4 vCPUs (AMD EPYC), summing to 48 s.", "BoltzTraP2, band interpolation and Boltzmann transport, 2 runs (4 atoms, 4 bands): 10 s (101 irreducible k-points) and 10 s (231 irreducible k-points) on 4 vCPUs (AMD EPYC).", "Together these used 4.5 vCPU-minutes."]}}